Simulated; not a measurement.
{"series": "A lone Si atom going under conductors' faces", "what_changes": "the face", "about": "These values are gathered from the members' own records, and the series may have further members that aren't given here. A pair of members is compared in the methods that have both. The methods disagree on it if two put it in opposite orders, each by more than any stated margin, and it's otherwise too close to tell if one is within that margin. Signs are counted likewise. A percentage is null where the mean size is within the margin. Agreement between methods doesn't show that they're right.", "quantities": [{"quantity": "the deep state's energy over that on the face, in eV", "methods_and_checks": ["Plane-wave PAW DFT in VASP 6.6.1, with its usual datasets at 450 eV. rev-vdW-DF2 made the structures, from the proposals of the learned potential PET-MAD. RPBE, BEEF-vdW and r²SCAN+rVV10 are single points on those, with all lengths scaled to each one's own lattice. The face is an ideal one, in a small cell with no other defect, and energies are electronic unless they say otherwise. The shallow zone is the first 2 to 3 Å under the face, and the deep one the next as many. The values are for one atom going under, while any others stay on the face. Our check against measurements, mostly quoted ones, had only lone atoms in pure metals, with no halogen and only two on a lattice site. It added the interstitials' zero-point energies. For the deepest H's energy against the enthalpy of solution in the bulk, in 14 cases (H), rev-vdW-DF2 was off by a mean 0.11 eV (24% of their mean size), and by 21% in the changes between them, which met our mark. The first figure is 42% in RPBE, 52% in BEEF-vdW and 23% in r²SCAN+rVV10. For the face's state against the deepest, beside the enthalpy of segregation, in 15 cases (C, S, Si and H), rev-vdW-DF2 was off by a mean 0.29 eV (23% of their mean size), and by 56% in the changes between them, which missed our mark. The first figure is 25% in RPBE, 25% in BEEF-vdW and 30% in r²SCAN+rVV10. Those on a lattice site were off by 0.70 eV (50%) and 0.75 eV (79%), against measurements that we had marked beforehand as weak. For the barriers against measured ones, most of which are of diffusion in the bulk and were set beside the inner hop's, in 15 cases (C, H, N and O), rev-vdW-DF2 was off by a mean 0.24 eV (18% of their mean size), and by 34% in the changes between them, which missed our mark. The first figure is 17% in RPBE, 19% in BEEF-vdW and 19% in r²SCAN+rVV10."], "members": [{"member": "Al₃Sc(111)", "note": "The shallow state isn't the lowest that was found. A structure with one of the film's atoms moved by over 1.5 Å lies 0.78 eV lower, in rev-vdW-DF2 on the structures' mesh, and such structures weren't sought for themselves. The deep state has one of the film's atoms 1.3 Å off its site, so its energy includes that rearrangement. The deep state isn't the lowest that was found. A structure with one of the film's atoms moved by over 1.5 Å lies 1.72 eV lower, in rev-vdW-DF2 on the structures' mesh, and such structures weren't sought for themselves.", "rev-vdW-DF2": 2.25, "RPBE": 2.18, "BEEF-vdW": 2.34, "r²SCAN+rVV10": 2.47}, {"member": "Al₃Ta(110)", "note": "The state on the face isn't the lowest that was found. A structure with one of the film's atoms moved by over 1.5 Å lies 0.14 eV lower, in rev-vdW-DF2 on the structures' mesh, and such structures weren't sought for themselves. The deep state isn't the lowest that was found. A structure with one of the film's atoms moved by over 1.5 Å lies 2.77 eV lower, in rev-vdW-DF2 on the structures' mesh, and such structures weren't sought for themselves. The top before the deep state has a minimum on its outer side that lies 0.18 eV under that side's state, so the barrier from there is that much higher.", "rev-vdW-DF2": 2.62, "RPBE": 2.64, "BEEF-vdW": 2.57, "r²SCAN+rVV10": 2.67}, {"member": "Al₃Ti(110)", "note": "The state on the face isn't the lowest that was found. A structure with one of the film's atoms moved by over 1.5 Å lies 0.09 eV lower, in rev-vdW-DF2 on the structures' mesh, and such structures weren't sought for themselves. The shallow state isn't the lowest that was found. A structure with one of the film's atoms moved by over 1.5 Å lies 1.69 eV lower, in rev-vdW-DF2 on the structures' mesh, and such structures weren't sought for themselves. The deep state isn't the lowest that was found. A structure with one of the film's atoms moved by over 1.5 Å lies 1.55 eV lower, in rev-vdW-DF2 on the structures' mesh, and such structures weren't sought for themselves. The top before the shallow state has a minimum on its outer side that lies 0.09 eV under that side's state, so the barrier from there is that much higher. The top before the deep state has a minimum on its outer side that lies 0.25 eV under that side's state, so the barrier from there is that much higher.", "rev-vdW-DF2": 1.39, "RPBE": 1.41, "BEEF-vdW": 1.44, "r²SCAN+rVV10": 1.41}, {"member": "Cu(100)", "note": "The deep state isn't the lowest that was found. A structure with one of the film's atoms moved by over 1.5 Å lies 2.17 eV lower, in rev-vdW-DF2 on the structures' mesh, and such structures weren't sought for themselves. The top before the deep state has a whole plane of the film shifted sideways by 0.3 Å, so its energy may depend on the slab's size.", "rev-vdW-DF2": 2.46, "RPBE": 2.09, "BEEF-vdW": 2.03, "r²SCAN+rVV10": 2.83}, {"member": "Ir(111)", "note": "The deep state isn't the lowest that was found. A structure with one of the film's atoms moved by over 1.5 Å lies 1.01 eV lower, in rev-vdW-DF2 on the structures' mesh, and such structures weren't sought for themselves.", "rev-vdW-DF2": 4.76, "RPBE": 4.32, "BEEF-vdW": 4.22, "r²SCAN+rVV10": 4.85}, {"member": "Mo(100)", "note": "The deep state isn't the lowest that was found. A structure with one of the film's atoms moved by over 1.5 Å lies 5.56 eV lower, in rev-vdW-DF2 on the structures' mesh, and such structures weren't sought for themselves. The top before the deep state isn't on PET-MAD's lowest route, which gave none in DFT, so it may be too high. The search hadn't ended after 165 DFT calculations.", "rev-vdW-DF2": 7.21, "RPBE": 6.93, "BEEF-vdW": 6.95, "r²SCAN+rVV10": 7.46}, {"member": "Mo(321)", "note": "The deep state isn't the lowest that was found. A structure with one of the film's atoms moved by over 1.5 Å lies 5.15 eV lower, in rev-vdW-DF2 on the structures' mesh, and such structures weren't sought for themselves. The top before the deep state has a whole plane of the film shifted sideways by 0.3 Å, so its energy may depend on the slab's size. The top before the deep state may be too high, as another route couldn't be settled in DFT. Its proposed saddle didn't converge.", "rev-vdW-DF2": 6.79, "RPBE": 6.48, "BEEF-vdW": 6.53, "r²SCAN+rVV10": 7.13}, {"member": "Nb(110)", "note": "The deep state isn't the lowest that was found. A structure with one of the film's atoms moved by over 1.5 Å lies 0.76 eV lower, in rev-vdW-DF2 on the structures' mesh, and such structures weren't sought for themselves. The top before the deep state isn't on PET-MAD's lowest route, which gave none in DFT, so it may be too high. The search hadn't ended after 78 DFT calculations.", "rev-vdW-DF2": 2.36, "RPBE": 2.18, "BEEF-vdW": 2.25, "r²SCAN+rVV10": 2.22}, {"member": "Ni(100)", "note": "The deep state isn't the lowest that was found. A structure with one of the film's atoms moved by over 1.5 Å lies 2.83 eV lower, in rev-vdW-DF2 on the structures' mesh, and such structures weren't sought for themselves.", "rev-vdW-DF2": 3.2, "RPBE": 2.83, "BEEF-vdW": 2.86, "r²SCAN+rVV10": 3.67}, {"member": "NiAl(110)", "note": "The deep state isn't the lowest that was found. A structure with one of the film's atoms moved by over 1.5 Å lies 1.70 eV lower, in rev-vdW-DF2 on the structures' mesh, and such structures weren't sought for themselves.", "rev-vdW-DF2": 3.88, "RPBE": 3.67, "BEEF-vdW": 3.81, "r²SCAN+rVV10": 4.37}, {"member": "Pd(111)", "note": "The deep state isn't the lowest that was found. A structure with one of the film's atoms moved by over 1.5 Å lies 0.41 eV lower, in rev-vdW-DF2 on the structures' mesh, and such structures weren't sought for themselves.", "rev-vdW-DF2": 0.72, "RPBE": 0.15, "BEEF-vdW": 0.09, "r²SCAN+rVV10": 0.57}, {"member": "Rh(110)", "note": "The deep state isn't the lowest that was found. A structure with one of the film's atoms moved by over 1.5 Å lies 2.51 eV lower, in rev-vdW-DF2 on the structures' mesh, and such structures weren't sought for themselves. The top before the deep state has a whole plane of the film shifted sideways by 0.3 Å, so its energy may depend on the slab's size.", "rev-vdW-DF2": 3.88, "RPBE": 3.25, "BEEF-vdW": 3.18, "r²SCAN+rVV10": 3.88}, {"member": "Rh(111)", "note": "The deep state isn't the lowest that was found. A structure with one of the film's atoms moved by over 1.5 Å lies 0.65 eV lower, in rev-vdW-DF2 on the structures' mesh, and such structures weren't sought for themselves.", "rev-vdW-DF2": 2.94, "RPBE": 2.38, "BEEF-vdW": 2.34, "r²SCAN+rVV10": 2.92}, {"member": "Rh(211)", "note": "The deep state isn't the lowest that was found. A structure with one of the film's atoms moved by over 1.5 Å lies 2.77 eV lower, in rev-vdW-DF2 on the structures' mesh, and such structures weren't sought for themselves.", "rev-vdW-DF2": 4.01, "RPBE": 3.42, "BEEF-vdW": 3.36, "r²SCAN+rVV10": 4.08}, {"member": "Ru(10-11)", "note": "The deep state isn't the lowest that was found. A structure with one of the film's atoms moved by over 1.5 Å lies 3.84 eV lower, in rev-vdW-DF2 on the structures' mesh, and such structures weren't sought for themselves.", "rev-vdW-DF2": 6.12, "RPBE": 5.57, "BEEF-vdW": 5.51, "r²SCAN+rVV10": 6.23}, {"member": "RuAl(110)", "note": "The deep state isn't the lowest that was found. A structure with one of the film's atoms moved by over 1.5 Å lies 2.64 eV lower, in rev-vdW-DF2 on the structures' mesh, and such structures weren't sought for themselves.", "rev-vdW-DF2": 4.92, "RPBE": 4.6, "BEEF-vdW": 4.65, "r²SCAN+rVV10": 4.99}, {"member": "Ta(110)", "note": "The deep state isn't the lowest that was found. A structure with one of the film's atoms moved by over 1.5 Å lies 1.38 eV lower, in rev-vdW-DF2 on the structures' mesh, and such structures weren't sought for themselves.", "rev-vdW-DF2": 3.09, "RPBE": 2.94, "BEEF-vdW": 3.06, "r²SCAN+rVV10": 3.1}, {"member": "Ti(0001)", "note": "The clean slab is 0.02 eV lower with spin in rev-vdW-DF2, with a moment of 5.1 μB. Every method's energy includes that gain, and the structure wasn't relaxed with it. The state on the face isn't the lowest that was found. A structure with one of the film's atoms moved by over 1.5 Å lies 0.48 eV lower, in rev-vdW-DF2 on the structures' mesh, and such structures weren't sought for themselves. The shallow state may be a magnet, as its test with spin gave no usable energy. The deep state isn't the lowest that was found. A structure with one of the film's atoms moved by over 1.5 Å lies 0.20 eV lower, in rev-vdW-DF2 on the structures' mesh, and such structures weren't sought for themselves. The top before the shallow state isn't on PET-MAD's lowest route, which gave none in DFT, so it may be too high. On DFT's path whole planes of the film slid sideways. The top before the shallow state may be too high, as another route couldn't be settled in DFT. The search hadn't ended after 122 DFT calculations. ", "rev-vdW-DF2": 0.61, "RPBE": 0.76, "BEEF-vdW": 0.71, "r²SCAN+rVV10": 0.8}, {"member": "W(100)", "note": "The deep state isn't the lowest that was found. A structure with one of the film's atoms moved by over 1.5 Å lies 6.33 eV lower, in rev-vdW-DF2 on the structures' mesh, and such structures weren't sought for themselves.", "rev-vdW-DF2": 9.2, "RPBE": 9.0, "BEEF-vdW": 9.14, "r²SCAN+rVV10": 9.74}, {"member": "γ-TiAl(110)", "note": "The state on the face isn't the lowest that was found. A structure with one of the film's atoms moved by over 1.5 Å lies 0.09 eV lower, in rev-vdW-DF2 on the structures' mesh, and such structures weren't sought for themselves. The shallow state has a whole plane of the film shifted sideways by 0.3 Å, so its energy may depend on the slab's size. The shallow state isn't the lowest that was found. A structure with one of the film's atoms moved by over 1.5 Å lies 1.10 eV lower, in rev-vdW-DF2 on the structures' mesh, and such structures weren't sought for themselves. The deep state has a whole plane of the film shifted sideways by 0.3 Å, so its energy may depend on the slab's size. The deep state isn't the lowest that was found. A structure with one of the film's atoms moved by over 1.5 Å lies 2.94 eV lower, in rev-vdW-DF2 on the structures' mesh, and such structures weren't sought for themselves. The top before the shallow state has a whole plane of the film shifted sideways by 0.3 Å, so its energy may depend on the slab's size. The top before the shallow state isn't on PET-MAD's lowest route, which gave none in DFT, so it may be too high. Its highest saddle lay under one of the two states. The top before the shallow state is mainly a motion of other atoms than the one that goes in, so its prefactors are rough.", "rev-vdW-DF2": 2.86, "RPBE": 2.73, "BEEF-vdW": 2.87, "r²SCAN+rVV10": 2.97}, {"member": "ε-TaN(10-11)", "note": "The deep state has one of the film's atoms 1.4 Å off its site, so its energy includes that rearrangement. The deep state isn't the lowest that was found. A structure with one of the film's atoms moved by over 1.5 Å lies 1.17 eV lower, in rev-vdW-DF2 on the structures' mesh, and such structures weren't sought for themselves.", "rev-vdW-DF2": 7.78, "RPBE": 7.7, "BEEF-vdW": 7.78, "r²SCAN+rVV10": 8.29}, {"member": "θ-CuAl₂(001)", "note": "The deep state isn't the lowest that was found. A structure with one of the film's atoms moved by over 1.5 Å lies 0.75 eV lower, in rev-vdW-DF2 on the structures' mesh, and such structures weren't sought for themselves. The top before the deep state has a minimum on its inner side that lies 0.20 eV under that side's state, so the barrier from there is that much higher. The top before the deep state is mainly a motion of other atoms than the one that goes in, so its prefactors are rough.", "rev-vdW-DF2": 1.77, "RPBE": 1.75, "BEEF-vdW": 1.7, "r²SCAN+rVV10": 2.11}], "agreement": {"margin": 0.05, "all methods": {"on_each_member's_sign": {"agree": 22, "disagree": 0}, "on_each_pair's_order": {"agree": 219, "disagree": 9, "too_close_to_tell": 3}}, "RPBE against rev-vdW-DF2": {"on_each_member's_sign": {"agree": 22, "disagree": 0}, "on_each_pair's_order": {"agree": 222, "disagree": 7, "too_close_to_tell": 2}, "mean_difference": -0.265, "mean_absolute_difference_as_percent_of_the_mean_size": 7.3, "mean_absolute_difference_in_changes_between_members_as_percent_of_their_mean_size": 10.1}, "BEEF-vdW against rev-vdW-DF2": {"on_each_member's_sign": {"agree": 22, "disagree": 0}, "on_each_pair's_order": {"agree": 220, "disagree": 8, "too_close_to_tell": 3}, "mean_difference": -0.247, "mean_absolute_difference_as_percent_of_the_mean_size": 7.0, "mean_absolute_difference_in_changes_between_members_as_percent_of_their_mean_size": 11.9}, "r²SCAN+rVV10 against rev-vdW-DF2": {"on_each_member's_sign": {"agree": 22, "disagree": 0}, "on_each_pair's_order": {"agree": 225, "disagree": 4, "too_close_to_tell": 2}, "mean_difference": 0.179, "mean_absolute_difference_as_percent_of_the_mean_size": 5.4, "mean_absolute_difference_in_changes_between_members_as_percent_of_their_mean_size": 9.2}}}, {"quantity": "the barrier from the face to the deep state, in eV", "methods_and_checks": ["Plane-wave PAW DFT in VASP 6.6.1, with its usual datasets at 450 eV. rev-vdW-DF2 made the structures, from the proposals of the learned potential PET-MAD. RPBE, BEEF-vdW and r²SCAN+rVV10 are single points on those, with all lengths scaled to each one's own lattice. The face is an ideal one, in a small cell with no other defect, and energies are electronic unless they say otherwise. The shallow zone is the first 2 to 3 Å under the face, and the deep one the next as many. The values are for one atom going under, while any others stay on the face. Our check against measurements, mostly quoted ones, had only lone atoms in pure metals, with no halogen and only two on a lattice site. It added the interstitials' zero-point energies. For the deepest H's energy against the enthalpy of solution in the bulk, in 14 cases (H), rev-vdW-DF2 was off by a mean 0.11 eV (24% of their mean size), and by 21% in the changes between them, which met our mark. The first figure is 42% in RPBE, 52% in BEEF-vdW and 23% in r²SCAN+rVV10. For the face's state against the deepest, beside the enthalpy of segregation, in 15 cases (C, S, Si and H), rev-vdW-DF2 was off by a mean 0.29 eV (23% of their mean size), and by 56% in the changes between them, which missed our mark. The first figure is 25% in RPBE, 25% in BEEF-vdW and 30% in r²SCAN+rVV10. Those on a lattice site were off by 0.70 eV (50%) and 0.75 eV (79%), against measurements that we had marked beforehand as weak. For the barriers against measured ones, most of which are of diffusion in the bulk and were set beside the inner hop's, in 15 cases (C, H, N and O), rev-vdW-DF2 was off by a mean 0.24 eV (18% of their mean size), and by 34% in the changes between them, which missed our mark. The first figure is 17% in RPBE, 19% in BEEF-vdW and 19% in r²SCAN+rVV10."], "members": [{"member": "Al₃Ta(110)", "note": "The state on the face isn't the lowest that was found. A structure with one of the film's atoms moved by over 1.5 Å lies 0.14 eV lower, in rev-vdW-DF2 on the structures' mesh, and such structures weren't sought for themselves. The deep state isn't the lowest that was found. A structure with one of the film's atoms moved by over 1.5 Å lies 2.77 eV lower, in rev-vdW-DF2 on the structures' mesh, and such structures weren't sought for themselves. The top before the deep state has a minimum on its outer side that lies 0.18 eV under that side's state, so the barrier from there is that much higher.", "rev-vdW-DF2": 2.97, "RPBE": 3.01, "BEEF-vdW": 3.01, "r²SCAN+rVV10": 3.24}, {"member": "Cu(100)", "note": "The deep state isn't the lowest that was found. A structure with one of the film's atoms moved by over 1.5 Å lies 2.17 eV lower, in rev-vdW-DF2 on the structures' mesh, and such structures weren't sought for themselves. The top before the deep state has a whole plane of the film shifted sideways by 0.3 Å, so its energy may depend on the slab's size.", "rev-vdW-DF2": 2.52, "RPBE": 2.15, "BEEF-vdW": 2.09, "r²SCAN+rVV10": 2.92}, {"member": "Ir(111)", "note": "The deep state isn't the lowest that was found. A structure with one of the film's atoms moved by over 1.5 Å lies 1.01 eV lower, in rev-vdW-DF2 on the structures' mesh, and such structures weren't sought for themselves.", "rev-vdW-DF2": 4.81, "RPBE": 4.35, "BEEF-vdW": 4.26, "r²SCAN+rVV10": 4.89}, {"member": "Mo(100)", "note": "The deep state isn't the lowest that was found. A structure with one of the film's atoms moved by over 1.5 Å lies 5.56 eV lower, in rev-vdW-DF2 on the structures' mesh, and such structures weren't sought for themselves. The top before the deep state isn't on PET-MAD's lowest route, which gave none in DFT, so it may be too high. The search hadn't ended after 165 DFT calculations.", "rev-vdW-DF2": 7.53, "RPBE": 7.25, "BEEF-vdW": 7.29, "r²SCAN+rVV10": 7.88}, {"member": "Mo(321)", "note": "The deep state isn't the lowest that was found. A structure with one of the film's atoms moved by over 1.5 Å lies 5.15 eV lower, in rev-vdW-DF2 on the structures' mesh, and such structures weren't sought for themselves. The top before the deep state has a whole plane of the film shifted sideways by 0.3 Å, so its energy may depend on the slab's size. The top before the deep state may be too high, as another route couldn't be settled in DFT. Its proposed saddle didn't converge.", "rev-vdW-DF2": 6.85, "RPBE": 6.53, "BEEF-vdW": 6.6, "r²SCAN+rVV10": 7.2}, {"member": "Nb(110)", "note": "The deep state isn't the lowest that was found. A structure with one of the film's atoms moved by over 1.5 Å lies 0.76 eV lower, in rev-vdW-DF2 on the structures' mesh, and such structures weren't sought for themselves. The top before the deep state isn't on PET-MAD's lowest route, which gave none in DFT, so it may be too high. The search hadn't ended after 78 DFT calculations.", "rev-vdW-DF2": 3.53, "RPBE": 3.35, "BEEF-vdW": 3.44, "r²SCAN+rVV10": 3.38}, {"member": "Ni(100)", "note": "The deep state isn't the lowest that was found. A structure with one of the film's atoms moved by over 1.5 Å lies 2.83 eV lower, in rev-vdW-DF2 on the structures' mesh, and such structures weren't sought for themselves.", "rev-vdW-DF2": 3.32, "RPBE": 2.95, "BEEF-vdW": 2.98, "r²SCAN+rVV10": 3.82}, {"member": "NiAl(110)", "note": "The deep state isn't the lowest that was found. A structure with one of the film's atoms moved by over 1.5 Å lies 1.70 eV lower, in rev-vdW-DF2 on the structures' mesh, and such structures weren't sought for themselves.", "rev-vdW-DF2": 3.96, "RPBE": 3.73, "BEEF-vdW": 3.88, "r²SCAN+rVV10": 4.44}, {"member": "Rh(110)", "note": "The deep state isn't the lowest that was found. A structure with one of the film's atoms moved by over 1.5 Å lies 2.51 eV lower, in rev-vdW-DF2 on the structures' mesh, and such structures weren't sought for themselves. The top before the deep state has a whole plane of the film shifted sideways by 0.3 Å, so its energy may depend on the slab's size.", "rev-vdW-DF2": 4.11, "RPBE": 3.52, "BEEF-vdW": 3.5, "r²SCAN+rVV10": 4.16}, {"member": "Rh(111)", "note": "The deep state isn't the lowest that was found. A structure with one of the film's atoms moved by over 1.5 Å lies 0.65 eV lower, in rev-vdW-DF2 on the structures' mesh, and such structures weren't sought for themselves.", "rev-vdW-DF2": 3.28, "RPBE": 2.57, "BEEF-vdW": 2.64, "r²SCAN+rVV10": 3.21}, {"member": "Ru(10-11)", "note": "The deep state isn't the lowest that was found. A structure with one of the film's atoms moved by over 1.5 Å lies 3.84 eV lower, in rev-vdW-DF2 on the structures' mesh, and such structures weren't sought for themselves.", "rev-vdW-DF2": 6.53, "RPBE": 6.01, "BEEF-vdW": 5.9, "r²SCAN+rVV10": 6.68}, {"member": "RuAl(110)", "note": "The deep state isn't the lowest that was found. A structure with one of the film's atoms moved by over 1.5 Å lies 2.64 eV lower, in rev-vdW-DF2 on the structures' mesh, and such structures weren't sought for themselves.", "rev-vdW-DF2": 5.0, "RPBE": 4.7, "BEEF-vdW": 4.74, "r²SCAN+rVV10": 5.15}, {"member": "Ta(110)", "note": "The deep state isn't the lowest that was found. A structure with one of the film's atoms moved by over 1.5 Å lies 1.38 eV lower, in rev-vdW-DF2 on the structures' mesh, and such structures weren't sought for themselves.", "rev-vdW-DF2": 4.28, "RPBE": 4.08, "BEEF-vdW": 4.21, "r²SCAN+rVV10": 4.3}, {"member": "ε-TaN(10-11)", "note": "The deep state has one of the film's atoms 1.4 Å off its site, so its energy includes that rearrangement. The deep state isn't the lowest that was found. A structure with one of the film's atoms moved by over 1.5 Å lies 1.17 eV lower, in rev-vdW-DF2 on the structures' mesh, and such structures weren't sought for themselves.", "rev-vdW-DF2": 8.52, "RPBE": 8.11, "BEEF-vdW": 8.23, "r²SCAN+rVV10": 8.91}, {"member": "θ-CuAl₂(001)", "note": "The deep state isn't the lowest that was found. A structure with one of the film's atoms moved by over 1.5 Å lies 0.75 eV lower, in rev-vdW-DF2 on the structures' mesh, and such structures weren't sought for themselves. The top before the deep state has a minimum on its inner side that lies 0.20 eV under that side's state, so the barrier from there is that much higher. The top before the deep state is mainly a motion of other atoms than the one that goes in, so its prefactors are rough.", "rev-vdW-DF2": 1.94, "RPBE": 1.93, "BEEF-vdW": 1.93, "r²SCAN+rVV10": 2.23}], "agreement": {"margin": 0.05, "all methods": {"on_each_member's_sign": {"agree": 15, "disagree": 0}, "on_each_pair's_order": {"agree": 98, "disagree": 5, "too_close_to_tell": 2}}, "RPBE against rev-vdW-DF2": {"on_each_member's_sign": {"agree": 15, "disagree": 0}, "on_each_pair's_order": {"agree": 101, "disagree": 3, "too_close_to_tell": 1}, "mean_difference": -0.327, "mean_absolute_difference_as_percent_of_the_mean_size": 7.2, "mean_absolute_difference_in_changes_between_members_as_percent_of_their_mean_size": 10.5}, "BEEF-vdW against rev-vdW-DF2": {"on_each_member's_sign": {"agree": 15, "disagree": 0}, "on_each_pair's_order": {"agree": 100, "disagree": 2, "too_close_to_tell": 3}, "mean_difference": -0.297, "mean_absolute_difference_as_percent_of_the_mean_size": 6.6, "mean_absolute_difference_in_changes_between_members_as_percent_of_their_mean_size": 12.3}, "r²SCAN+rVV10 against rev-vdW-DF2": {"on_each_member's_sign": {"agree": 15, "disagree": 0}, "on_each_pair's_order": {"agree": 100, "disagree": 3, "too_close_to_tell": 2}, "mean_difference": 0.217, "mean_absolute_difference_as_percent_of_the_mean_size": 5.4, "mean_absolute_difference_in_changes_between_members_as_percent_of_their_mean_size": 10.7}}}, {"quantity": "the shallow state's energy over that on the face, in eV", "methods_and_checks": ["Plane-wave PAW DFT in VASP 6.6.1, with its usual datasets at 450 eV. rev-vdW-DF2 made the structures, from the proposals of the learned potential PET-MAD. RPBE, BEEF-vdW and r²SCAN+rVV10 are single points on those, with all lengths scaled to each one's own lattice. The face is an ideal one, in a small cell with no other defect, and energies are electronic unless they say otherwise. The shallow zone is the first 2 to 3 Å under the face, and the deep one the next as many. The values are for one atom going under, while any others stay on the face. Our check against measurements, mostly quoted ones, had only lone atoms in pure metals, with no halogen and only two on a lattice site. It added the interstitials' zero-point energies. For the deepest H's energy against the enthalpy of solution in the bulk, in 14 cases (H), rev-vdW-DF2 was off by a mean 0.11 eV (24% of their mean size), and by 21% in the changes between them, which met our mark. The first figure is 42% in RPBE, 52% in BEEF-vdW and 23% in r²SCAN+rVV10. For the face's state against the deepest, beside the enthalpy of segregation, in 15 cases (C, S, Si and H), rev-vdW-DF2 was off by a mean 0.29 eV (23% of their mean size), and by 56% in the changes between them, which missed our mark. The first figure is 25% in RPBE, 25% in BEEF-vdW and 30% in r²SCAN+rVV10. Those on a lattice site were off by 0.70 eV (50%) and 0.75 eV (79%), against measurements that we had marked beforehand as weak. For the barriers against measured ones, most of which are of diffusion in the bulk and were set beside the inner hop's, in 15 cases (C, H, N and O), rev-vdW-DF2 was off by a mean 0.24 eV (18% of their mean size), and by 34% in the changes between them, which missed our mark. The first figure is 17% in RPBE, 19% in BEEF-vdW and 19% in r²SCAN+rVV10."], "members": [{"member": "Al₃Ti(110)", "note": "The state on the face isn't the lowest that was found. A structure with one of the film's atoms moved by over 1.5 Å lies 0.09 eV lower, in rev-vdW-DF2 on the structures' mesh, and such structures weren't sought for themselves. The shallow state isn't the lowest that was found. A structure with one of the film's atoms moved by over 1.5 Å lies 1.69 eV lower, in rev-vdW-DF2 on the structures' mesh, and such structures weren't sought for themselves. The deep state isn't the lowest that was found. A structure with one of the film's atoms moved by over 1.5 Å lies 1.55 eV lower, in rev-vdW-DF2 on the structures' mesh, and such structures weren't sought for themselves. The top before the shallow state has a minimum on its outer side that lies 0.09 eV under that side's state, so the barrier from there is that much higher. The top before the deep state has a minimum on its outer side that lies 0.25 eV under that side's state, so the barrier from there is that much higher.", "rev-vdW-DF2": 1.44, "RPBE": 1.46, "BEEF-vdW": 1.46, "r²SCAN+rVV10": 1.48}, {"member": "Pt(111)", "note": "The shallow state isn't the lowest that was found. A structure with one of the film's atoms moved by over 1.5 Å lies 0.14 eV lower, in rev-vdW-DF2 on the structures' mesh, and such structures weren't sought for themselves. The top before the shallow state may be too high, as another route couldn't be settled in DFT. Its proposed saddle didn't converge. The top before the shallow state has a minimum on its inner side that lies 0.10 eV under that side's state, so the barrier from there is that much higher.", "rev-vdW-DF2": 0.4, "RPBE": 0.05, "BEEF-vdW": 0.0, "r²SCAN+rVV10": 0.26}, {"member": "Ti(0001)", "note": "The clean slab is 0.02 eV lower with spin in rev-vdW-DF2, with a moment of 5.1 μB. Every method's energy includes that gain, and the structure wasn't relaxed with it. The state on the face isn't the lowest that was found. A structure with one of the film's atoms moved by over 1.5 Å lies 0.48 eV lower, in rev-vdW-DF2 on the structures' mesh, and such structures weren't sought for themselves. The shallow state may be a magnet, as its test with spin gave no usable energy. The deep state isn't the lowest that was found. A structure with one of the film's atoms moved by over 1.5 Å lies 0.20 eV lower, in rev-vdW-DF2 on the structures' mesh, and such structures weren't sought for themselves. The top before the shallow state isn't on PET-MAD's lowest route, which gave none in DFT, so it may be too high. On DFT's path whole planes of the film slid sideways. The top before the shallow state may be too high, as another route couldn't be settled in DFT. The search hadn't ended after 122 DFT calculations. ", "rev-vdW-DF2": 0.26, "RPBE": 0.32, "BEEF-vdW": 0.29, "r²SCAN+rVV10": 0.26}, {"member": "γ-TiAl(110)", "note": "The state on the face isn't the lowest that was found. A structure with one of the film's atoms moved by over 1.5 Å lies 0.09 eV lower, in rev-vdW-DF2 on the structures' mesh, and such structures weren't sought for themselves. The shallow state has a whole plane of the film shifted sideways by 0.3 Å, so its energy may depend on the slab's size. The shallow state isn't the lowest that was found. A structure with one of the film's atoms moved by over 1.5 Å lies 1.10 eV lower, in rev-vdW-DF2 on the structures' mesh, and such structures weren't sought for themselves. The deep state has a whole plane of the film shifted sideways by 0.3 Å, so its energy may depend on the slab's size. The deep state isn't the lowest that was found. A structure with one of the film's atoms moved by over 1.5 Å lies 2.94 eV lower, in rev-vdW-DF2 on the structures' mesh, and such structures weren't sought for themselves. The top before the shallow state has a whole plane of the film shifted sideways by 0.3 Å, so its energy may depend on the slab's size. The top before the shallow state isn't on PET-MAD's lowest route, which gave none in DFT, so it may be too high. Its highest saddle lay under one of the two states. The top before the shallow state is mainly a motion of other atoms than the one that goes in, so its prefactors are rough.", "rev-vdW-DF2": 1.89, "RPBE": 1.82, "BEEF-vdW": 1.95, "r²SCAN+rVV10": 2.11}], "agreement": {"margin": 0.05, "all methods": {"on_each_member's_sign": {"agree": 3, "disagree": 0, "too_close_to_tell": 1}, "on_each_pair's_order": {"agree": 5, "disagree": 1}}, "RPBE against rev-vdW-DF2": {"on_each_member's_sign": {"agree": 3, "disagree": 0, "too_close_to_tell": 1}, "on_each_pair's_order": {"agree": 5, "disagree": 1}, "mean_difference": -0.085, "mean_absolute_difference_as_percent_of_the_mean_size": 12.5, "mean_absolute_difference_in_changes_between_members_as_percent_of_their_mean_size": 22.3}, "BEEF-vdW against rev-vdW-DF2": {"on_each_member's_sign": {"agree": 3, "disagree": 0, "too_close_to_tell": 1}, "on_each_pair's_order": {"agree": 5, "disagree": 1}, "mean_difference": -0.0725, "mean_absolute_difference_as_percent_of_the_mean_size": 12.8, "mean_absolute_difference_in_changes_between_members_as_percent_of_their_mean_size": 23.4}, "r²SCAN+rVV10 against rev-vdW-DF2": {"on_each_member's_sign": {"agree": 4, "disagree": 0}, "on_each_pair's_order": {"agree": 5, "disagree": 0, "too_close_to_tell": 1}, "mean_difference": 0.03, "mean_absolute_difference_as_percent_of_the_mean_size": 10.0, "mean_absolute_difference_in_changes_between_members_as_percent_of_their_mean_size": 18.9}}}, {"quantity": "the barrier from the face to the shallow state, in eV", "methods_and_checks": ["Plane-wave PAW DFT in VASP 6.6.1, with its usual datasets at 450 eV. rev-vdW-DF2 made the structures, from the proposals of the learned potential PET-MAD. RPBE, BEEF-vdW and r²SCAN+rVV10 are single points on those, with all lengths scaled to each one's own lattice. The face is an ideal one, in a small cell with no other defect, and energies are electronic unless they say otherwise. The shallow zone is the first 2 to 3 Å under the face, and the deep one the next as many. The values are for one atom going under, while any others stay on the face. Our check against measurements, mostly quoted ones, had only lone atoms in pure metals, with no halogen and only two on a lattice site. It added the interstitials' zero-point energies. For the deepest H's energy against the enthalpy of solution in the bulk, in 14 cases (H), rev-vdW-DF2 was off by a mean 0.11 eV (24% of their mean size), and by 21% in the changes between them, which met our mark. The first figure is 42% in RPBE, 52% in BEEF-vdW and 23% in r²SCAN+rVV10. For the face's state against the deepest, beside the enthalpy of segregation, in 15 cases (C, S, Si and H), rev-vdW-DF2 was off by a mean 0.29 eV (23% of their mean size), and by 56% in the changes between them, which missed our mark. The first figure is 25% in RPBE, 25% in BEEF-vdW and 30% in r²SCAN+rVV10. Those on a lattice site were off by 0.70 eV (50%) and 0.75 eV (79%), against measurements that we had marked beforehand as weak. For the barriers against measured ones, most of which are of diffusion in the bulk and were set beside the inner hop's, in 15 cases (C, H, N and O), rev-vdW-DF2 was off by a mean 0.24 eV (18% of their mean size), and by 34% in the changes between them, which missed our mark. The first figure is 17% in RPBE, 19% in BEEF-vdW and 19% in r²SCAN+rVV10."], "members": [{"member": "Al₃Ti(110)", "note": "The state on the face isn't the lowest that was found. A structure with one of the film's atoms moved by over 1.5 Å lies 0.09 eV lower, in rev-vdW-DF2 on the structures' mesh, and such structures weren't sought for themselves. The shallow state isn't the lowest that was found. A structure with one of the film's atoms moved by over 1.5 Å lies 1.69 eV lower, in rev-vdW-DF2 on the structures' mesh, and such structures weren't sought for themselves. The deep state isn't the lowest that was found. A structure with one of the film's atoms moved by over 1.5 Å lies 1.55 eV lower, in rev-vdW-DF2 on the structures' mesh, and such structures weren't sought for themselves. The top before the shallow state has a minimum on its outer side that lies 0.09 eV under that side's state, so the barrier from there is that much higher. The top before the deep state has a minimum on its outer side that lies 0.25 eV under that side's state, so the barrier from there is that much higher.", "rev-vdW-DF2": 1.57, "RPBE": 1.61, "BEEF-vdW": 1.62, "r²SCAN+rVV10": 1.7}, {"member": "Pt(111)", "note": "The shallow state isn't the lowest that was found. A structure with one of the film's atoms moved by over 1.5 Å lies 0.14 eV lower, in rev-vdW-DF2 on the structures' mesh, and such structures weren't sought for themselves. The top before the shallow state may be too high, as another route couldn't be settled in DFT. Its proposed saddle didn't converge. The top before the shallow state has a minimum on its inner side that lies 0.10 eV under that side's state, so the barrier from there is that much higher.", "rev-vdW-DF2": 0.93, "RPBE": 0.62, "BEEF-vdW": 0.69, "r²SCAN+rVV10": 0.79}, {"member": "γ-TiAl(110)", "note": "The state on the face isn't the lowest that was found. A structure with one of the film's atoms moved by over 1.5 Å lies 0.09 eV lower, in rev-vdW-DF2 on the structures' mesh, and such structures weren't sought for themselves. The shallow state has a whole plane of the film shifted sideways by 0.3 Å, so its energy may depend on the slab's size. The shallow state isn't the lowest that was found. A structure with one of the film's atoms moved by over 1.5 Å lies 1.10 eV lower, in rev-vdW-DF2 on the structures' mesh, and such structures weren't sought for themselves. The deep state has a whole plane of the film shifted sideways by 0.3 Å, so its energy may depend on the slab's size. The deep state isn't the lowest that was found. A structure with one of the film's atoms moved by over 1.5 Å lies 2.94 eV lower, in rev-vdW-DF2 on the structures' mesh, and such structures weren't sought for themselves. The top before the shallow state has a whole plane of the film shifted sideways by 0.3 Å, so its energy may depend on the slab's size. The top before the shallow state isn't on PET-MAD's lowest route, which gave none in DFT, so it may be too high. Its highest saddle lay under one of the two states. The top before the shallow state is mainly a motion of other atoms than the one that goes in, so its prefactors are rough.", "rev-vdW-DF2": 1.89, "RPBE": 1.84, "BEEF-vdW": 1.95, "r²SCAN+rVV10": 2.13}], "agreement": {"margin": 0.05, "all methods": {"on_each_member's_sign": {"agree": 3, "disagree": 0}, "on_each_pair's_order": {"agree": 3, "disagree": 0}}, "RPBE against rev-vdW-DF2": {"on_each_member's_sign": {"agree": 3, "disagree": 0}, "on_each_pair's_order": {"agree": 3, "disagree": 0}, "mean_difference": -0.107, "mean_absolute_difference_as_percent_of_the_mean_size": 9.1, "mean_absolute_difference_in_changes_between_members_as_percent_of_their_mean_size": 36.5}, "BEEF-vdW against rev-vdW-DF2": {"on_each_member's_sign": {"agree": 3, "disagree": 0}, "on_each_pair's_order": {"agree": 3, "disagree": 0}, "mean_difference": -0.0433, "mean_absolute_difference_as_percent_of_the_mean_size": 8.0, "mean_absolute_difference_in_changes_between_members_as_percent_of_their_mean_size": 31.3}, "r²SCAN+rVV10 against rev-vdW-DF2": {"on_each_member's_sign": {"agree": 3, "disagree": 0}, "on_each_pair's_order": {"agree": 3, "disagree": 0}, "mean_difference": 0.0767, "mean_absolute_difference_as_percent_of_the_mean_size": 11.6, "mean_absolute_difference_in_changes_between_members_as_percent_of_their_mean_size": 39.6}}}]}